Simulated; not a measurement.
{"formula": "ZrCrAs", "space_group": "P-62m", "property": "electric field gradients and quadrupole couplings", "method": {"name": "r²SCAN", "program": "dft", "known_error": "In our tests on 74 crystals, none a known magnet or with a U, 83 quadrupole couplings lay typically 10% from the measured ones, but small ones can be far off, and in four salts with nearly degenerate d orbitals Fe's Mössbauer splittings were mostly 1.6 to 3 times too large."}, "notes": ["The gradients are for atoms at rest. Vzz is the tensor's principal value of largest size. A coupling is the size of eQVzz/h, for the isotope's tabulated quadrupole moment Q (Stone, IAEA, INDC(NDS)-0833, 2021). A site's number counts its element's sites in the structure's order.", "The gradients are those of the magnetic state, whose order, uneven filling of the orbitals or slight distortion can give a site a gradient or an asymmetry that the structure's symmetry forbids. Where it makes a site's atoms differ, the largest is given. An NQR line leaves out the hyperfine field of that order, which would split it.", "The remaining notes are on the crystal's structure and ground state.", "r²SCAN puts the magnetic metals Cr, Fe and Co too low in energy beside many of their compounds, so one that has been made can seem unstable, most of all where that element is among its competing phases.", "r²SCAN can give a metal moments that are too large, or that the real one lacks, and can choose the wrong order.", "r²SCAN's large moments on Cr made several metals' volumes over 5% too large in our tests."], "caution": "Some of these results are doubtful; see the notes after them.", "values": {"sites": {"Zr": {"Vzz_1e21_V_per_m2": -4.28, "asymmetry": 0.15, "isotope": "91Zr", "quadrupole_coupling_size_MHz": 18.2, "highest_NQR_line_MHz": 5.44}, "Cr": {"Vzz_1e21_V_per_m2": 1.07, "asymmetry": 0.22, "isotope": "53Cr", "quadrupole_coupling_size_MHz": 3.9, "highest_NQR_line_MHz": 1.96}, "As1": {"Vzz_1e21_V_per_m2": -3.19, "asymmetry": 0.0, "Vzz_axis": "along c", "isotope": "75As", "quadrupole_coupling_size_MHz": 24.0, "highest_NQR_line_MHz": 12.0}, "As2": {"Vzz_1e21_V_per_m2": -4.44, "asymmetry": 0.0, "Vzz_axis": "along c", "isotope": "75As", "quadrupole_coupling_size_MHz": 33.4, "highest_NQR_line_MHz": 16.7}}}, "structure": {"cell": {"a": 6.783, "c": 3.795}, "sites": [["Zr", "3f", 0.4124, 0, 0], ["Cr", "3g", 0.7536, 0, 0.5], ["As", "1a", 0, 0, 0], ["As", "2d", "1/3", "2/3", 0.5]], "relaxed_in": "r²SCAN", "starting_structure": "a guess, made by putting other elements into a known structure and scaling its cell"}, "ground_state": {"method": "r²SCAN", "program": "dft", "energy_above_hull_meV_per_atom": 141, "magnetic_order": "ferromagnetic"}, "notes_on_the_results": {"notes": ["By Löwdin's projections, As1's p orbital along the axis of Vzz holds 1.32 electrons, and the two across it 1.28 each on average; As2's p orbital along the axis of Vzz holds 1.31 electrons, and the two across it 1.29 each on average. These counts move charge from anions to cations, so they compare only between sites with like neighbours, and to about 0.03 electron. In our tests an imbalance of under 0.2 electron followed the gradient poorly.", "At Zr and Cr, a coarser mesh of k-points may change the gradient by up to a quarter, or by 0.04 × 10²¹ V/m² where it is small."]}, "run_times": {"this_property": ["r²SCAN single point with electric field gradients, 2 runs (9 atoms, spin-polarised): 61 s (3,168 k-points) and 67 s (1,700 k-points) on 16 vCPUs (AMD EPYC).", "r²SCAN single point (9 atoms, 832 k-points, spin-polarised): 2.3 min on 4 vCPUs (AMD EPYC).", "Together these used 43 vCPU-minutes."]}}